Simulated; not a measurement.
{"formula": "Ga2Te5", "space_group": "I4/m", "property": "electronic permittivity and Born charges", "method": {"name": "HSE06 perturbation theory, with the ions held, on the structure from r²SCAN+rVV10", "program": "dft", "known_error": "In our tests of HSE06 on 19 crystals without moments, the electronic permittivity was typically 2% from the measured one, and at worst 35% too low."}, "notes": ["The structure's stability wasn't tested in HSE06.", "The values leave out spin–orbit coupling.", "The remaining notes are on the crystal's structure and ground state.", "Without spin–orbit coupling, a narrow gap in r²SCAN+rVV10 of a compound of Sb, Te, Hg or Tl can be too wide as well as too narrow."], "caution": "Some of these results are doubtful; see the notes after them.", "values": {"electronic_permittivity": null, "refractive_index": null, "principal_refractive_indices": null, "birefringence": null, "reflectance_below_the_gap": null, "electronic_polarisability_Å3_per_formula_unit": null, "electronic_permittivity_tensor": null, "born_charges_e": null}, "structure": {"cell": {"a": 8.011, "c": 6.86}, "sites": [["Ga", "4d", 0, 0.5, 0.25], ["Te", "2a", 0, 0, 0], ["Te", "8h", 0.1851, 0.33, 0]], "relaxed_in": "r²SCAN+rVV10", "starting_structure": "a calculated one from the Materials Project"}, "ground_state": {"method": "r²SCAN+rVV10", "program": "dft", "energy_above_hull_meV_per_atom": 0, "magnetic_order": "none"}, "notes_on_the_results": {"notes": ["The numbers that follow are only as calculated, and are too unsure to count as results. The response to a field didn't converge with the k-points of our usual mesh, and a run on a finer one gave no result.", "Electronic permittivity ε∞, with the ions held: 12.72 in the plane of a and b and 8.77 along c, with a mean of 11.40. Well below the gap and above the vibrations, the mean gives a refractive index of 3.377, and the birefringence is 0.605, with the lower index for a field along c.", "Born charges in e, as means over directions: Ga +2.84 (principal values +2.51, +2.51 and +3.50), Te1 +3.74 (principal values −0.88, +6.06 and +6.06), Te2 −2.36 (principal values −4.12, −1.53 and −1.41).", "Where the gap without exact exchange is narrow or closed, as it is here, HSE06's electronic permittivity can be far off.", "The remaining notes are on the crystal's structure and ground state.", "Only estimates put some other structures of this formula higher, so one may still be lower. They rest on stored DFT results in the DFT code's r²SCAN, shifted by a fit to the scale of the DFT code's r²SCAN+rVV10. Only the shift depends on structures that a learned potential relaxed."]}, "run_times": {"this_property": ["HSE06 single point (7 atoms, 32 k-points): 22 s on 16 vCPUs (AMD EPYC).", "HSE06 DFPT permittivity and Born charges with their ground state (7 atoms, 32 k-points): 9.8 min on 16 vCPUs (AMD EPYC).", "r²SCAN DFPT permittivity and Born charges with their ground state (7 atoms, 32 k-points): 2.1 min on 4 vCPUs (AMD EPYC).", "r²SCAN DFPT permittivity and Born charges with their ground state (7 atoms, 96 k-points, 384-point k-mesh for the field's response in a reduced basis): 1.9 min on 16 vCPUs (AMD EPYC).", "HSE06 DFPT permittivity and Born charges with their ground state, unfinished (7 atoms, 180 k-points): 5.0 h on 16 vCPUs (AMD EPYC).", "Together these used 83 vCPU-hours."]}}